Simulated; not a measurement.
{"formula": "C2H7Cl2MnNO2", "space_group": "C2/c", "property": "electric field gradients and quadrupole couplings", "method": {"name": "r²SCAN+U+rVV10 (U = 1.7 eV on Mn)", "program": "dft", "known_error": "In our tests on 74 crystals, none a known magnet or with a U, 83 quadrupole couplings lay typically 10% from the measured ones, but small ones can be far off, and in four salts with nearly degenerate d orbitals Fe's Mössbauer splittings were mostly 1.6 to 3 times too large."}, "notes": ["The gradients are for atoms at rest. Vzz is the tensor's principal value of largest size. A coupling is the size of eQVzz/h, for the isotope's tabulated quadrupole moment Q (Stone, IAEA, INDC(NDS)-0833, 2021). A site's number counts its element's sites in the structure's order.", "The gradients are those of the magnetic state, whose order, uneven filling of the orbitals or slight distortion can give a site a gradient or an asymmetry that the structure's symmetry forbids. Where it makes a site's atoms differ, the largest is given. An NQR line leaves out the hyperfine field of that order, which would split it.", "Our tests had no ²H, and no ¹⁴N in a molecule. Where water or a CH₃, NH₃ or NH₄ group turns, a measured coupling is an average, and can be far smaller.", "The remaining notes are on the crystal's structure and ground state.", "In our tests on oxides of divalent Mn or Ni, the gap in r²SCAN with a U was mostly too narrow, by up to 1.8 eV.", "r²SCAN+U+rVV10 can choose the wrong magnetic order, or give one to a crystal that really has none."], "caution": "Some of these results are doubtful; see the notes after them.", "values": {"sites": {"N": {"Vzz_1e21_V_per_m2": 0.86, "asymmetry": 0.88, "isotope": "14N", "quadrupole_coupling_size_MHz": 0.424, "highest_NQR_line_MHz": 0.411}, "H1": {"Vzz_1e21_V_per_m2": 2.78, "asymmetry": 0.03, "isotope": "2H", "quadrupole_coupling_size_MHz": 0.192, "highest_NQR_line_MHz": 0.145}, "H2": {"Vzz_1e21_V_per_m2": 2.83, "asymmetry": 0.03, "isotope": "2H", "quadrupole_coupling_size_MHz": 0.196, "highest_NQR_line_MHz": 0.148}, "H3": {"Vzz_1e21_V_per_m2": 2.96, "asymmetry": 0.0, "isotope": "2H", "quadrupole_coupling_size_MHz": 0.205, "highest_NQR_line_MHz": 0.154}, "H4": {"Vzz_1e21_V_per_m2": 2.73, "asymmetry": 0.03, "isotope": "2H", "quadrupole_coupling_size_MHz": 0.189, "highest_NQR_line_MHz": 0.143}, "H5": {"Vzz_1e21_V_per_m2": 2.45, "asymmetry": 0.01, "isotope": "2H", "quadrupole_coupling_size_MHz": 0.169, "highest_NQR_line_MHz": 0.127}, "H6": {"Vzz_1e21_V_per_m2": 2.5, "asymmetry": 0.01, "isotope": "2H", "quadrupole_coupling_size_MHz": 0.173, "highest_NQR_line_MHz": 0.13}, "H7": {"Vzz_1e21_V_per_m2": 3.18, "asymmetry": 0.02, "isotope": "2H", "quadrupole_coupling_size_MHz": 0.22, "highest_NQR_line_MHz": 0.166}, "Mn": {"Vzz_1e21_V_per_m2": -3.97, "asymmetry": 0.84, "isotope": "55Mn", "quadrupole_coupling_size_MHz": 31.7, "highest_NQR_line_MHz": 8.6}, "C1": {"Vzz_1e21_V_per_m2": 0.89, "asymmetry": 0.12}, "C2": {"Vzz_1e21_V_per_m2": 4.09, "asymmetry": 0.53}, "O1": {"Vzz_1e21_V_per_m2": -11.5, "asymmetry": 0.82, "isotope": "17O", "quadrupole_coupling_size_MHz": 7.12, "highest_NQR_line_MHz": 1.94}, "O2": {"Vzz_1e21_V_per_m2": -11.2, "asymmetry": 0.88, "isotope": "17O", "quadrupole_coupling_size_MHz": 6.94, "highest_NQR_line_MHz": 1.87}, "Cl1": {"Vzz_1e21_V_per_m2": -4.72, "asymmetry": 0.68, "Vzz_axis": "at 65° to the line to its nearest atom, an H", "isotope": "35Cl", "quadrupole_coupling_size_MHz": 9.33, "highest_NQR_line_MHz": 5.01}, "Cl2": {"Vzz_1e21_V_per_m2": -6.02, "asymmetry": 0.16, "Vzz_axis": "at 89° to its shortest bond (to Mn)", "isotope": "35Cl", "quadrupole_coupling_size_MHz": 11.9, "highest_NQR_line_MHz": 5.97}}}, "structure": {"cell": {"a": 15.122, "b": 6.952, "c": 13.265, "beta": 107.24}, "sites": [["N", "8f", 0.0947, 0.1059, 0.4064], ["H", "8f", -0.0086, 0.2685, 0.8551], ["H", "8f", -0.0007, 0.4792, 0.3757], ["H", "8f", 0.024, 0.1032, 0.3914], ["H", "8f", 0.0663, 0.3624, 0.9735], ["H", "8f", 0.1165, -0.0171, 0.3758], ["H", "8f", 0.1141, 0.2288, 0.3737], ["H", "8f", 0.1255, 0.1091, 0.4862], ["Mn", "8f", 0.2473, 0.3561, 0.2471], ["C", "8f", 0.0384, 0.3868, 0.8886], ["C", "8f", 0.118, 0.3923, 0.8427], ["O", "8f", 0.1468, 0.4464, 0.3216], ["O", "8f", 0.1528, 0.2329, 0.8282], ["Cl", "8f", 0.1302, 0.1015, 0.1456], ["Cl", "8f", 0.1959, 0.3887, 0.6077]], "relaxed_in": "r²SCAN+U+rVV10 (U = 1.7 eV on Mn)", "starting_structure": "a measured one from the Crystallography Open Database"}, "ground_state": {"method": "r²SCAN+U+rVV10", "program": "dft", "energy_above_hull_meV_per_atom": 44, "magnetic_order": "antiferromagnetic"}, "notes_on_the_results": {"notes": ["By Löwdin's projections, Cl1's p orbital along the axis of Vzz holds 1.95 electrons, and the two across it 1.87 each on average; Cl2's p orbital along the axis of Vzz holds 1.96 electrons, and the two across it 1.87 each on average. These counts move charge from anions to cations, so they compare only between sites with like neighbours, and to about 0.03 electron. In our tests an imbalance of under 0.2 electron followed the gradient poorly.", "Where the asymmetry is near 1, Vzz's sign and axis say little."]}, "run_times": {"this_property": ["r²SCAN+U+rVV10 single point with electric field gradients (60 atoms, 64 k-points, spin-polarised): 3.5 min on 16 vCPUs (AMD EPYC).", "r²SCAN+U+rVV10 single point (60 atoms, 64 k-points, spin-polarised): 2.6 min on 16 vCPUs (AMD EPYC).", "Together these used 98 vCPU-minutes."]}}